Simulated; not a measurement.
{"formula": "Zn2AsPO7", "space_group": "Cm", "property": "Raman spectrum", "method": {"name": "harmonic modes at Γ, from force constants, Born charges and Raman tensors by perturbation theory in r²SCAN, with Placzek's formula for a powder's areas at 532 nm and 300 K, off resonance", "program": "The DFT code, with our own scripts for the modes, their symmetries and their areas", "known_error": "In our tests on 40 insulators, half of 110 measured Raman lines were met within 1.4%, and nine in ten within 7%; none of those crystals had an imaginary mode at Γ."}, "notes": ["Strongest means of largest area. Widths aren't calculated, and a narrow line may stand taller.", "A mode whose frequency is imaginary or zero has no Raman strength.", "Only a few kinds of bond are examined in naming a mode's motion, so it may also stretch others.", "A negative frequency is an imaginary one.", "Stability away from Γ wasn't calculated.", "The remaining notes are on the crystal's structure and ground state.", "The gap in r²SCAN is typically 20 to 30% too narrow, by our tests."], "caution": "Some of these results are doubtful; see the notes after them.", "values": {"lines_allowed_by_symmetry": 30, "strongest_line_cm-1": null, "strongest_line_percent_of_area": null, "strongest_line_efficiency_1e-9_per_cm_per_sr": null, "total_efficiency_1e-9_per_cm_per_sr": null, "lines": [{"frequency_cm-1": -35, "symmetry": "A″", "area_percent_of_strongest": null, "kinetic_energy_and_motion": "O 66%, Zn 31%; bends AsPO₇ groups"}, {"frequency_cm-1": 97, "symmetry": "A′", "area_percent_of_strongest": null, "kinetic_energy_and_motion": "Zn 43%, O 43%"}, {"frequency_cm-1": 122, "symmetry": "A″", "area_percent_of_strongest": null, "kinetic_energy_and_motion": "Zn 82%, O 15%"}, {"frequency_cm-1": 144, "symmetry": "A″", "area_percent_of_strongest": null, "kinetic_energy_and_motion": "O 44%, Zn 38%"}, {"frequency_cm-1": 148, "symmetry": "A′", "area_percent_of_strongest": null, "kinetic_energy_and_motion": "O 58%, Zn 30%; bends AsPO₇ groups"}, {"frequency_cm-1": 168, "symmetry": "A″", "area_percent_of_strongest": null, "kinetic_energy_and_motion": "O 63%, Zn 37%"}, {"frequency_cm-1": 173, "symmetry": "A′", "area_percent_of_strongest": null, "kinetic_energy_and_motion": "Zn 65%, O 22%"}, {"frequency_cm-1": 198, "symmetry": "A″", "area_percent_of_strongest": null, "kinetic_energy_and_motion": "O 72%, Zn 19%"}, {"frequency_cm-1": 238, "symmetry": "A′", "area_percent_of_strongest": null, "kinetic_energy_and_motion": "O 43%, Zn 42%"}, {"frequency_cm-1": 285, "symmetry": "A′", "area_percent_of_strongest": null, "kinetic_energy_and_motion": "O 47%, As 35%"}, {"frequency_cm-1": 299, "symmetry": "A″", "area_percent_of_strongest": null, "kinetic_energy_and_motion": "O 46%, Zn 31%, As 22%; stretches Zn–O"}, {"frequency_cm-1": 315, "symmetry": "A′", "area_percent_of_strongest": null, "kinetic_energy_and_motion": "O 74%, Zn 17%"}, {"frequency_cm-1": 334, "symmetry": "A′", "area_percent_of_strongest": null, "kinetic_energy_and_motion": "O 70%, As 26%; bends AsPO₇ groups"}, {"frequency_cm-1": 335, "symmetry": "A″", "area_percent_of_strongest": null, "kinetic_energy_and_motion": "O 72%; stretches Zn–O"}, {"frequency_cm-1": 350, "symmetry": "A′", "area_percent_of_strongest": null, "kinetic_energy_and_motion": "O 76%; bends AsPO₇ groups"}, {"frequency_cm-1": 363, "symmetry": "A″", "area_percent_of_strongest": null, "kinetic_energy_and_motion": "O 88%; bends AsPO₇ groups"}, {"frequency_cm-1": 402, "symmetry": "A′", "area_percent_of_strongest": null, "kinetic_energy_and_motion": "O 93%; bends AsPO₇ groups"}, {"frequency_cm-1": 445, "symmetry": "A″", "area_percent_of_strongest": null, "kinetic_energy_and_motion": "O 92%; bends AsPO₇ groups"}, {"frequency_cm-1": 468, "symmetry": "A′", "area_percent_of_strongest": null, "kinetic_energy_and_motion": "O 86%; bends AsPO₇ groups"}, {"frequency_cm-1": 469, "symmetry": "A″", "area_percent_of_strongest": null, "kinetic_energy_and_motion": "O 92%; bends AsPO₇ groups"}, {"frequency_cm-1": 520, "symmetry": "A′", "area_percent_of_strongest": null, "kinetic_energy_and_motion": "O 66%, P 32%; bends AsPO₇ groups"}, {"frequency_cm-1": 575, "symmetry": "A″", "area_percent_of_strongest": null, "kinetic_energy_and_motion": "O 79%, P 20%; bends AsPO₇ groups"}, {"frequency_cm-1": 626, "symmetry": "A′", "area_percent_of_strongest": null, "kinetic_energy_and_motion": "P 48%, O 43%"}, {"frequency_cm-1": 809, "symmetry": "A′", "area_percent_of_strongest": null, "kinetic_energy_and_motion": "O 95%; stretches As–O symmetrically"}, {"frequency_cm-1": 832, "symmetry": "A″", "area_percent_of_strongest": null, "kinetic_energy_and_motion": "O 81%, As 19%; stretches As–O antisymmetrically"}, {"frequency_cm-1": 850, "symmetry": "A′", "area_percent_of_strongest": null, "kinetic_energy_and_motion": "O 80%, As 19%; stretches As–O antisymmetrically"}, {"frequency_cm-1": 966, "symmetry": "A′", "area_percent_of_strongest": null, "kinetic_energy_and_motion": "O 78%, P 22%; stretches P–O"}, {"frequency_cm-1": 1028, "symmetry": "A′", "area_percent_of_strongest": null, "kinetic_energy_and_motion": "O 93%; stretches P–O"}, {"frequency_cm-1": 1076, "symmetry": "A′", "area_percent_of_strongest": null, "kinetic_energy_and_motion": "O 70%, P 30%; stretches P–O"}, {"frequency_cm-1": 1132, "symmetry": "A″", "area_percent_of_strongest": null, "kinetic_energy_and_motion": "O 59%, P 41%; stretches P–O antisymmetrically"}], "optical_modes_by_where_symmetry_allows_them": {"Raman and infrared": "17A′ + 13A″"}, "mean_electronic_permittivity": 3.23}, "structure": {"cell": {"a": 6.682, "b": 8.31, "c": 4.726, "beta": 106.42}, "sites": [["Zn", "4b", 0, 0.1927, 0], ["As", "2a", 0.258, 0, 0.6182], ["P", "2a", 0.6954, 0, 0.4389], ["O", "2a", 0.0975, 0, 0.2756], ["O", "2a", 0.5096, 0, 0.5876], ["O", "2a", 0.8853, 0, 0.7164], ["O", "4b", 0.1893, 0.3481, 0.2607], ["O", "4b", 0.2527, 0.1678, 0.8145]], "relaxed_in": "r²SCAN", "starting_structure": "a calculated one from the Open Quantum Materials Database"}, "ground_state": {"method": "r²SCAN", "program": "dft", "energy_above_hull_meV_per_atom": 13, "magnetic_order": "none"}, "notes_on_the_results": {"notes": ["By the unsettled areas, the line of largest area above 50 cm⁻¹, at 809 cm⁻¹ and of symmetry A′, has an efficiency of 90.0 × 10⁻⁹ per cm and steradian, and 26% of the area of all the transverse lines above 50 cm⁻¹. Together, they have 345 × 10⁻⁹ per cm and steradian.", "No strongest line or area counts as a value, since the structure is unstable as calculated.", "In the vibration at 809 cm⁻¹, with the largest move of an atom taken as 0.1 Å, the first-order changes of length include −0.03 to +0.05 Å for P–O (1.51 to 1.59 Å long, and changing most at 1.59), −0.05 to +0.11 Å for As–O (1.67 to 1.73 Å long, and changing most at 1.68) and −0.07 to +0.02 Å for Zn–O (1.98 to 2.12 Å long, and changing most at 2.01).", "For the three strongest lines by the unsettled areas, the sites with at least 15% of the kinetic energy are: O5 (71%) and O1 (15%) in the A′ line at 809 cm⁻¹; O3 (31%), O2 (29%) and P (22%) in the A′ line at 966 cm⁻¹; O5 (24%) and O1 (20%) in the A′ line at 350 cm⁻¹. An element's sites are numbered in the structure's order.", "An imaginary frequency means that in r²SCAN the crystal would distort along that vibration. Moving the atoms along the vibration at 35i cm⁻¹ would lower the space group to P1.", "Polar modes are given at their transverse frequencies, with only the Raman area that is scattered within about 15 cm⁻¹ of those. Their longitudinal and oblique waves scatter at other frequencies, up to 1193 cm⁻¹, and are left out of the lines, the total and the shares."]}, "run_times": {"this_property": ["r²SCAN DFPT Γ-point phonons, permittivity and Born charges with their ground state (11 atoms, 80 k-points, further k-points of its own for the field's response): 16 s on 16 vCPUs (AMD EPYC).", "r²SCAN DFPT Raman tensors and χ⁽²⁾ with their ground state (11 atoms, 36 k-points, 5×5×5 k-mesh for the density and further k-points of its own for the field's response): 3.0 min on 16 vCPUs (Intel Xeon).", "Together these used 52 vCPU-minutes."]}}